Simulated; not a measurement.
{"formula": "FrRbAg2Po2", "space_group": "P-3m1", "property": "orbital make-up of the electronic states", "method": {"name": "r²SCAN+rVV10, with Löwdin's projections of the states", "program": "our DFT code", "known_error": "In our tests on 61 crystals, our DFT code and VASP agreed within 0.05 eV on a centre and 1 point on a share nine times in ten, but another choice of orbitals often changes a share by 10 to 60% of itself, and typically moves a centre by 0.1 eV, or by 0.3 for an early metal's d and 0.7 for a metal's p."}, "notes": ["Our DFT code projects the states on free atoms' orbitals, made orthogonal by Löwdin's method, and our own script averages over energy, so counts and shares are approximate.", "A shell's centre is the mean energy of the middle 80% of its filled states, over all its element's atoms, and its marks are the means around their 10% and 90% points. Its count includes its share of the bonds, so a formally empty shell has one too.", "Energies are from the valence-band top, and states are counted down to −12 eV, or −17 for Rb 4p and Po 6p. A shell may have gaps between its marks, so its centre is a mean and needn't be a level. Weight in a distant band can pull a mark far out, and the centre too.", "The shares of the highest filled and the lowest empty state are means over any states that are degenerate with them. Those within 0.3 eV can differ, since a flatter band nearby can outweigh that state.", "These states are calculated without spin–orbit coupling, which would split Po 6p and Rb 4p, and could mix or swap the make-up of the band edges.", "The remaining notes are on the crystal's structure and ground state.", "Nearly all the compounds of Fr and Po from which the hull is built are copies of like elements' compounds, so a missing competing phase is likelier than usual.", "Without spin–orbit coupling, the gap in r²SCAN+rVV10 of a compound of Pb, Bi or Po can be far wider than the real one, as it is in PbTe and Bi₂Te₃."], "caution": "Some of these results are doubtful; see the notes after them.", "structure": {"cell": {"a": 4.947, "c": 10.747}, "sites": [["Fr", "1a", 0, 0, 0], ["Rb", "1b", 0, 0, 0.5], ["Ag", "2d", "1/3", "2/3", 0.2669], ["Po", "2d", "1/3", "2/3", 0.7347]], "relaxed_in": "r²SCAN+rVV10", "starting_structure": "a guess, made by putting other elements into another crystal's structure, with its cell estimated from like compounds, by learned potentials and a fit to DFT's volumes"}, "values": {"filled_shells": {"Rb 4p": {"electrons_per_atom": 6.0, "centre_eV": -11.56, "lower_mark_eV": -11.6, "upper_mark_eV": -11.5}, "Ag 4d": {"electrons_per_atom": 9.9, "centre_eV": -4.24, "lower_mark_eV": -4.7, "upper_mark_eV": -3.4}, "Po 6p": {"electrons_per_atom": 5.0, "centre_eV": -1.98, "lower_mark_eV": -4.6, "upper_mark_eV": -0.9}}, "shares_within_0.3_eV_of_the_valence_band_top_percent": {"Po 6p": 78, "Ag 4d": 17, "the rest": 5}, "shares_within_0.3_eV_of_the_conduction_band_bottom_percent": {"Po 6p": 10, "Ag 4d": 2, "the rest": 88}, "shares_of_the_highest_filled_state_percent": {"Po 6p": 79, "Ag 4d": 17, "the rest": 4}, "shares_of_the_lowest_empty_state_percent": {"Ag 4d": 2, "the rest": 98}}, "ground_state": {"method": "r²SCAN+rVV10", "program": "our DFT code", "energy_above_hull_meV_per_atom": 7, "magnetic_order": "none"}, "notes_on_the_results": {"notes": ["The highest energy at which Rb 4p holds most of the states is −11.44 eV, and the next band begins 3.00 eV above that.", "At the conduction-band bottom the band is so light that few k-points lie near it, so the shares within 0.3 eV of it may be off by 10 points.", "The rest of the states lies in shells that aren't named, such as most elements' outer s, or in no orbital, as between the atoms. At the conduction-band bottom it is so large that the named shells are a poor description. Most metals' empty p shells aren't projected on, so their neighbours' counts and shares take in part of that weight."]}, "run_times": {"this_property": ["Our DFT code, r²SCAN+rVV10 single point with density of states (6 atoms, 256 k-points, 1,014-point k-mesh for the density of states): 29 s on 16 vCPUs (Intel Xeon)."]}}